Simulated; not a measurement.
{"formula": "RbIO2F2", "space_group": "Pca2_1", "property": "lattice thermal conductivity", "of": {"temperature_K": 600}, "method": {"name": "the phonons' Boltzmann equation with three-phonon, four-phonon and isotope scattering, and wave-like tunnelling between branches, on forces from r²SCAN", "program": "The DFT code, phono3py 4.13 and FourPhonon 1.3, with our own scripts for the force constants", "known_error": "In our tests near 300 K, some in PBEsol, crystals that were too anharmonic for this method or had imaginary modes came out at 0.3 to 4 times the measured value."}, "notes": ["The crystal is taken as perfectly ordered, and any mixing of its elements on one kind of site, as in a solid solution, would usually lower the conductivity, and greatly if their masses differ widely.", "An element's sites are numbered in the order in which the structure lists them.", "Wavevectors q are in the reciprocal axes of the conventional cell.", "The values leave out spin–orbit coupling.", "The remaining notes are on the crystal's structure and ground state.", "The gap of a halide in r²SCAN is typically 25 to 35% too narrow, by our tests.", "With spin–orbit coupling a gap in r²SCAN is usually too narrow, so it needn't be nearer the real one than the gap without."], "caution": "Some of these results are doubtful; see the notes after them.", "values": {"conductivity_W_per_m_K": null}, "structure": {"cell": {"a": 8.529, "b": 6.189, "c": 8.615}, "sites": [["Rb", "4a", 0.2096, 0.0343, 0], ["I", "4a", 0.0046, 0.4452, 0.2792], ["O", "4a", 0.034, 0.6335, 0.9747], ["O", "4a", 0.2028, 0.3569, 0.2571], ["F", "4a", 0.0692, 0.852, 0.7052], ["F", "4a", 0.0725, 0.7412, 0.3491]], "relaxed_in": "r²SCAN", "starting_structure": "a calculated one from the Materials Project"}, "ground_state": {"method": "r²SCAN", "program": "dft", "energy_above_hull_meV_per_atom": 0, "magnetic_order": "none"}, "notes_on_the_results": {"notes": ["The conductivity isn't settled, since at 600 K the calculated widths of its phonons are on average 34.1% of their frequencies, counting none as over 100%, and we trust this perturbation theory only up to 8%. Without four-phonon scattering, whose calculated rates are unsure once they are so high, the mean width would be 11.6%. The fitted force constants give no imaginary phonon.", "The solution itself came to 0.52 W/(m K), as a mean over directions. That and the figures below may be far off, and count as no values. In our tests, crystals that were too anharmonic mostly came out at 0.4 to 0.9 times their measured conductivities, but CuI at 4 times. The force constants were fitted to the forces in 70 randomly displaced supercells, with Born charges found by perturbation theory with r²SCAN.", "By direction, the solution came to 0.49 W/(m K) along a, 0.53 along b and 0.53 along c.", "The heat capacity is 2.07 MJ/(m³ K). In displacements as large as classical thermal motion's, the cubic forces are 25% of the harmonic ones. The strongest bonds set that figure, which says little of a loosely held atom. Over all the modes, most of which carry little heat, the phonons' widths are on average 34.1% of their frequencies, and would be 11.6% without four-phonon scattering. Four-phonon collisions make 49% of the scattering of those that carry the heat.", "Half of the heat is carried by phonons below 30 cm⁻¹, and nine tenths below 479, in a spectrum that reaches 857 and whose widest gap runs from 532 to 789. Half is carried by free paths of over 0.96 nm, in modes that hold 1.1% of the heat capacity. Half is carried by phonons that are faster than 1.4 km/s, and half by those that live longer than 0.56 ps. These medians follow whichever modes still carry the heat, so more scattering can raise them.", "By frequency, in steps of 50 cm⁻¹ from zero, the shares of the heat are 59, 7, 3, 3, 2, 0, 2, 0, 3 and 17%, with 5% above 500. By branch, counted from the lowest at each wavevector, the first 6 carry 18, 18, 17, 2, 1 and 1%, and the other 66 together 43%.", "These are the 8 modes with the largest shares of the heat on this mesh of 225 wavevectors, each with its number of equivalent wavevectors, its frequency, speed and lifetime, and their joint share: branch 3 at q = (1/5, 0, 0), ×2, 22 cm⁻¹, 2.9 km/s, 2.5 ps, 4.0%; branch 3 at q = (0, 0, 1/5), ×2, 24 cm⁻¹, 3.0 km/s, 2.2 ps, 3.7%; branch 3 at q = (0, 1/9, 0), ×2, 17 cm⁻¹, 2.8 km/s, 3.0 ps, 3.0%; branch 2 at q = (1/5, 1/9, 1/5), ×8, 21 cm⁻¹, 1.7 km/s, 1.8 ps, 2.7%; branch 2 at q = (1/5, 0, 1/5), ×4, 19 cm⁻¹, 1.8 km/s, 2.6 ps, 2.5%; branch 1 at q = (0, 1/9, 1/5), ×4, 13 cm⁻¹, 1.4 km/s, 3.5 ps, 2.2%; branch 3 at q = (1/5, 0, 1/5), ×4, 30 cm⁻¹, 2.5 km/s, 1.1 ps, 2.2%; branch 64 at q = (1/5, 1/9, 1/5), ×8, 469 cm⁻¹, 4.9 km/s, 0.21 ps, 1.9%. The modes nearest Γ also stand for the longer waves that the mesh misses, so their shares, and those of the lowest frequencies, depend on the mesh. The four-phonon rates are sampled at random, so the lifetime and share of a mode that is scattered mostly that way can be far off.", "It would be 32% higher without four-phonon scattering, the same with one isotope of each element, and the same by relaxation times, which treat every collision as resisting the flow. Tunnelling between modes gives 83% of it, or 0.43 W/(m K), which is left out of the shares of the heat above. Our own correction for the longest sound waves, which phono3py's mesh samples poorly, gives 2% of the conductivity. In grains of 100 nm, whose walls scatter every phonon, it is 0.51 W/(m K), or 98% as much. That includes 0.43 W/(m K) of tunnelling, which was calculated again with the walls' scattering added to the modes' widths. Of the heat in those grains, tunnelling aside, half is carried below 32 cm⁻¹ and nine tenths below 480, and the lowest three branches carry 52%. With tunnelling, the conductivity within such a grain is 0.49 W/(m K) along a, 0.53 along b and 0.52 along c. Tunnelling isn't calculated again for the mean values without four-phonon scattering and with one isotope of each element, but is held at 0.43 W/(m K).", "By the fitted force constants, the lowest optical mode at Γ is 28 cm⁻¹, with 33% of its kinetic energy on Rb, 30% on I, 23% on O (14% on O2) and 14% on F (12% on F2); and the lowest mode of the waves that double the cell, at q = (1/2, 0, 0), is 26 cm⁻¹, moving the atoms mostly along c, with 44% of its kinetic energy on I, 28% on Rb, 15% on F and 13% on O. Under 40 cm⁻¹ the fit can be off by tens of cm⁻¹, and can hide a weak instability. A mode can be low because its atoms are heavy, so these shares needn't show which atom is held most loosely.", "At 600 K its phonons are strongly damped. Heat then also shifts their frequencies, which is left out, and can change the value by a third or more.", "A separate calculation of its harmonic spectrum, by frozen waves, found no imaginary mode at its own wavevectors."]}, "run_times": {"this_property": ["Drawing of randomly displaced supercells: 3 s on 4 vCPUs (AMD EPYC).", "r²SCAN single point, 70 runs: from 6 s (72 atoms, 4 k-points) to 30 s (120 atoms, 4 k-points) on 16 vCPUs, summing to 16 min.", "r²SCAN single point, 4 runs (72 atoms, 2 k-points): 12 to 13 s each on 4 vCPUs (AMD EPYC), summing to 50 s.", "r²SCAN DFPT permittivity and Born charges with their ground state (24 atoms, 24 k-points, further k-points of its own for the field's response): 18 s on 16 vCPUs (AMD EPYC).", "phono3py and FourPhonon, phonon Boltzmann transport with three-phonon scattering and randomly sampled four-phonon processes, after a fit of force constants to given forces (24 atoms, 225 three-phonon q-points): 6.0 min on 16 vCPUs (Intel Xeon).", "Together these used 6.0 vCPU-hours."]}}